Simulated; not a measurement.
{"formula": "Mg8Rh4B", "space_group": "Fd-3m", "property": "electric field gradients and quadrupole couplings", "method": {"name": "r²SCAN", "program": "dft", "known_error": "In our tests on 74 crystals, 83 quadrupole couplings of various elements lay typically 10% from the measured ones, and within 25% four times in five, though small ones can be far off."}, "notes": ["The gradients are for atoms at rest. Vzz is the tensor's principal value of largest size. A coupling is the size of eQVzz/h, for the isotope's tabulated quadrupole moment Q (Stone, IAEA, INDC(NDS)-0833, 2021). A site's number counts its element's sites in the structure's order."], "caution": "Some of these results are doubtful; see the notes after them.", "structure": {"origin_choice": 2, "cell": {"a": 12.148}, "sites": [["Mg", "16c", 0, 0, 0], ["Mg", "48f", 0.4241, 0.125, 0.125], ["Rh", "32e", 0.2205, 0.2205, 0.2205], ["B", "8a", 0.125, 0.125, 0.125]], "relaxed_in": "r²SCAN", "starting_structure": "a calculated one from the Materials Project"}, "values": {"sites": {"Mg1": {"Vzz_1e21_V_per_m2": -0.67, "asymmetry": 0.0, "Vzz_axis": "along ⟨111⟩ (towards a neighbouring B)", "isotope": "25Mg", "quadrupole_coupling_size_MHz": 3.21, "highest_NQR_line_MHz": 0.962}, "Mg2": {"Vzz_1e21_V_per_m2": -2.33, "asymmetry": 0.38, "Vzz_axis": "along ⟨110⟩", "isotope": "25Mg", "quadrupole_coupling_size_MHz": 11.2, "highest_NQR_line_MHz": 3.27}, "Rh": {"Vzz_1e21_V_per_m2": -2.45, "asymmetry": 0.0}, "B": {"Vzz_1e21_V_per_m2": 0.0}}}, "ground_state": {"method": "r²SCAN", "program": "dft", "energy_above_hull_meV_per_atom": 0, "magnetic_order": "none"}, "notes_on_the_results": {"notes": ["At Rh, a coarser mesh of k-points may change the gradient by up to a quarter, or by 0.04 × 10²¹ V/m² where it is small."]}, "run_times": {"this_property": ["r²SCAN single point with electric field gradients (26 atoms, 6×6×6 k-mesh): 9 s on 16 vCPUs (AMD EPYC).", "r²SCAN single point with electric field gradients (26 atoms, 5×5×5 k-mesh): 15 s on 4 vCPUs (AMD EPYC).", "Together these used 3.4 vCPU-minutes."]}}